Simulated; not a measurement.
{"formula": "CuBeGaSe3", "space_group": "Cm", "property": "point defect", "of": {"defect": "Ga on Be's site"}, "method": {"name": "HSE06 supercell at one k-point, with the atoms held where r²SCAN left them after a search in PBEsol, and corrected for its size", "program": "VASP 6.6.1, with our DFT code for the band gap and the permittivities, and pydefect 0.10.1 for the correction"}, "notes": ["Charges from +1 to −1 were calculated, in a supercell of 54 atoms whose images lie 11.5 Å apart. There, at one mean-value k-point, away from Γ, VASP relaxed twelve defect structures with PBEsol, and then, with r²SCAN, the best at each charge that the defect held. A relaxation stops, often at its first step in the second functional, once it is predicted to gain under 4 meV more in the first or 8 meV in the second, and that gain is counted. One that runs out of steps may have up to 50 meV left. The size correction (after Kumagai and Oba) uses a static permittivity of 9.7 to 10.3 by axis.", "Only the nearest neighbours are listed, so longer bonds may be left out.", "The remaining notes are on the crystal's structure and ground state.", "r²SCAN puts Cu's and Ag's filled d levels too high, so such a compound's gap is typically 0.6 to 1.1 eV too narrow, and can close."], "structure": {"cell": {"a": 12.736, "b": 3.841, "c": 5.482, "beta": 115.42}, "sites": [["Cu", "2a", 0, 0, 0], ["Be", "2a", 0.3395, 0, 0.3417], ["Ga", "2a", 0.6694, 0, 0.6829], ["Se", "2a", 0.1771, 0, 0.4139], ["Se", "2a", 0.4933, 0, 0.7338], ["Se", "2a", 0.8373, 0, 0.1153]], "relaxed_in": "r²SCAN", "starting_structure": "a calculated one, made by putting other elements into a structure from the Materials Project or the Crystallography Open Database and relaxing it with the learned potential PET-OMat"}, "values": {"host_band_gap_eV": 1.79, "stable_charges": [1, -1], "transition_levels": [{"charges": "+1/-1", "above_valence_band_eV": 1.58, "below_conduction_band_eV": 0.21}]}, "ground_state": {"method": "r²SCAN", "program": "our DFT code", "energy_above_hull_meV_per_atom": 27, "magnetic_order": "none"}, "notes_on_the_results": {"notes": ["VASP then ran HSE06 on four of the defect's structures and on the perfect cell, with the atoms held. Those are the states that were stable in r²SCAN or might become so, and the hybrid hasn't tested any other charge. The valence-band top is the perfect cell's highest level, moved by r²SCAN's step from its k-point to the true top, and the gap of 1.8 eV is HSE06's by our DFT code.", "As the Fermi level rises through the gap, the defect's charge goes from +1 to −1. (+1/−1) lies 1.58 eV above the valence-band top and 0.21 eV below the conduction-band bottom. It takes more than one electron at once (negative U), and there the charge 0 lies 0.19 eV higher by a hydrogen-like estimate.", "Counting from the valence-band top, the study from r²SCAN's energies, in the same gap, has (+1/−1) at 1.51 eV.", "At a charge of +1, it has 4 Se at 2.35 to 2.41 Å, where Be had 4 Se at 2.20 to 2.28 Å. At a charge of −1, it has 2 Cu at 2.55 to 2.57 Å, 3 Se at 2.58 to 2.61 Å and 1 Ga at 2.93 Å, where Be had 4 Se at 2.20 to 2.28 Å (of which 1 Se is now 3.88 Å away), and lies 1.7 Å off the site."], "on_the_method": {"known_error": "This sort of defect wasn't checked systematically, but donors' levels deeper than 0.1 eV were 0.3 eV from measured ones on average, and anion vacancies' 0.5 eV."}}, "run_times": {"this_property": ["Our DFT code, r²SCAN single point (6 atoms, 72 k-points): 5 s on 4 vCPUs (AMD EPYC 9R45).", "Our DFT code, HSE06 single point with band energies (6 atoms, 135 k-points, bands at 4 k-points): 91 s on 16 vCPUs (AMD EPYC).", "Our DFT code, r²SCAN single point with band energies (6 atoms, 144 k-points, bands at 4 k-points): 9 s on 4 vCPUs (AMD EPYC).", "Our DFT code, r²SCAN DFPT Γ-point phonons, permittivity and Born charges with their ground state (6 atoms, 192 k-points, 1,296-point k-mesh for the density and further k-points of its own for the field's response): 2.0 min on 16 vCPUs (AMD EPYC).", "pydefect, finite-size charge corrections, 21 runs: 2 to 3 s each on 4 vCPUs, summing to 45 s.", "Its runs, timed or not, include those on the perfect crystal, and the semilocal search for the defect's structures."]}}